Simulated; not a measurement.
{"formula": "RbCu4P2", "space_group": "R-3m", "property": "orbital make-up of the electronic states", "method": {"name": "r²SCAN, with Löwdin's projections of the states", "program": "our DFT code", "known_error": "In our tests on 61 crystals, our DFT code and VASP agreed within 0.05 eV on a centre and 1 point on a share nine times in ten, but another choice of orbitals often changes a share by 10 to 60% of itself, and typically moves a centre by 0.1 eV, or by 0.3 for an early metal's d and 0.7 for a metal's p."}, "notes": ["Our DFT code projects the states on free atoms' orbitals, made orthogonal by Löwdin's method, and our own script averages over energy, so counts and shares are approximate.", "A shell's centre is the mean energy of the middle 80% of its filled states, over all its element's atoms, and its marks are the means around their 10% and 90% points. Its count includes its share of the bonds, so a formally empty shell has one too.", "Energies are from the Fermi level, and states are counted down to −12 eV, or −17 for Rb 4p and P 3p. A shell may have gaps between its marks, so its centre is a mean and needn't be a level. Weight in a distant band can pull a mark far out, and the centre too.", "Densities of states are of both spins, and are converged to about 5%, except beside narrow peaks and in dips. Those at the Fermi level are averaged over about 0.1 eV, so beside a steep edge they take in its tail.", "The empty d shell of Rb isn't projected on, though those of Ca, Sr and Ba are. So the other atoms' figures take in part of that weight, and can read up to about a fifth higher than they would beside one of those three.", "The rest of the states lies in shells that aren't named, such as most elements' outer s, or in no orbital, as between the atoms. Most metals' empty p shells aren't projected on, so their neighbours' counts and shares take in part of that weight.", "These states are calculated without spin–orbit coupling, which would split Rb 4p."], "values": {"filled_shells": {"Rb 4p": {"electrons_per_atom": 6.0, "centre_eV": -12.2, "lower_mark_eV": -12.6, "upper_mark_eV": -11.6}, "Cu 3d": {"electrons_per_atom": 9.7, "centre_eV": -3.08, "lower_mark_eV": -4.6, "upper_mark_eV": -1.8}, "P 3p": {"electrons_per_atom": 4.3, "centre_eV": -3.56, "lower_mark_eV": -6.3, "upper_mark_eV": -0.6}}, "states_at_the_fermi_level_per_eV_per_atom": 0.23, "mean_states_per_eV_per_atom_in_ranges_from_the_fermi_level": {"−1.5 to 0 eV": 0.56, "−0.3 to 0 eV": 0.31, "0 to 0.3 eV": 0.19, "0 to 1.5 eV": 0.13}, "shares_at_the_fermi_level_percent": {"P 3p": 50, "Cu 3d": 38, "the rest": 12}, "states_at_the_fermi_level_per_eV_per_atom_of_its_element": {"Cu 3d": 0.15, "P 3p": 0.4}}, "structure": {"cell": {"a": 3.964, "c": 26.593}, "sites": [["Rb", "3a", 0, 0, 0], ["Cu", "6c", 0, 0, 0.1452], ["Cu", "6c", 0, 0, 0.4404], ["P", "6c", 0, 0, 0.2349]], "relaxed_in": "r²SCAN", "starting_structure": "a calculated one from the Alexandria database"}, "ground_state": {"method": "r²SCAN", "program": "our DFT code", "energy_above_hull_meV_per_atom": 3, "magnetic_order": "none"}, "notes_on_the_results": {"notes": ["Within 1.5 eV of the Fermi level the density of states, per eV and atom and averaged over about 0.1 eV, is highest (0.97) at −0.65 eV. It stays above half of that from −1.13 to −0.48 eV. Within 1.5 eV of the Fermi level it is lowest (0.070) at +1.05 eV."]}, "run_times": {"this_property": ["Our DFT code, r²SCAN single point with density of states (7 atoms, 10×10×10 k-mesh, 19×19×19 k-mesh for the density of states): 45 s on 16 vCPUs (Intel Xeon)."]}}